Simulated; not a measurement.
{"formula": "CoPtRuO6", "space_group": "P-31c", "property": "electric field gradients and quadrupole couplings", "method": {"name": "r²SCAN+U (U = 2.3 eV on Co)", "program": "dft", "known_error": "In our tests on 74 crystals, none a known magnet or with a U, 83 quadrupole couplings lay typically 10% from the measured ones, but small ones can be far off, and in four salts with nearly degenerate d orbitals Fe's Mössbauer splittings were mostly 1.6 to 3 times too large."}, "notes": ["The gradients are for atoms at rest. Vzz is the tensor's principal value of largest size. A coupling is the size of eQVzz/h, for the isotope's tabulated quadrupole moment Q (Stone, IAEA, INDC(NDS)-0833, 2021).", "Spin–orbit coupling is left out, which can move the gradients at and beside Pt. In our tests it moved some heavy elements' by next to nothing, and Bi's in Bi₂Se₃ by over half.", "The gradients are those of the magnetic state, whose order, uneven filling of the orbitals or slight distortion can give a site a gradient or an asymmetry that the structure's symmetry forbids. Where it makes a site's atoms differ, the largest is given. An NQR line leaves out the hyperfine field of that order, which would split it.", "The remaining notes are on the crystal's structure and ground state.", "The magnetic orders were compared without spin–orbit coupling, which is strong on Ru, and can change which is lowest.", "r²SCAN+U can choose the wrong magnetic order, or give one to a crystal that really has none."], "caution": "Some of these results are doubtful; see the notes after them.", "values": {"sites": {"Co": {"Vzz_1e21_V_per_m2": 10.0, "asymmetry": 0.0, "Vzz_axis": "along c", "isotope": "59Co", "quadrupole_coupling_size_MHz": 102, "highest_NQR_line_MHz": 21.8}, "Pt": {"Vzz_1e21_V_per_m2": null}, "Ru": {"Vzz_1e21_V_per_m2": 3.92, "asymmetry": 0.0, "isotope": "101Ru", "quadrupole_coupling_size_MHz": 43.6, "highest_NQR_line_MHz": 13.1}, "O": {"Vzz_1e21_V_per_m2": -7.78, "asymmetry": 0.9, "isotope": "17O", "quadrupole_coupling_size_MHz": 4.81, "highest_NQR_line_MHz": 1.29}}}, "structure": {"cell": {"a": 5.077, "c": 8.609}, "sites": [["Co", "2b", 0, 0, 0], ["Pt", "2c", "1/3", "2/3", 0.25], ["Ru", "2d", "2/3", "1/3", 0.25], ["O", "12i", 0.006, 0.3506, 0.6274]], "relaxed_in": "r²SCAN+U (U = 2.3 eV on Co)", "starting_structure": "a calculated one from the Alexandria database"}, "ground_state": {"method": "r²SCAN+U", "program": "dft", "energy_above_hull_meV_per_atom": 88, "magnetic_order": "ferrimagnetic", "kind_of_order_is_decided_in_this_method": false}, "notes_on_the_results": {"notes": ["In 10²¹ V/m², Vzz comes out as −0.89 (asymmetry 0.00) at Pt. That isn't given as a value, since it's what is left of large parts that cancel, on which our codes have disagreed.", "By Löwdin's projections, Co's d orbitals hold 7.16 electrons, and dxy + dx²−y² − (dxz + dyz)/2 − dz² is +0.32, with z along the axis of Vzz. These counts move charge from anions to cations, so they compare only between sites with like neighbours, and to about 0.03 electron. A positive imbalance makes Vzz more positive, but uneven p orbitals, which aren't counted, often outweigh it.", "At Ru and O, a coarser mesh of k-points may change the gradient by up to a quarter, or by 0.04 × 10²¹ V/m² where it is small.", "Where the asymmetry is near 1, Vzz's sign and axis say little.", "The remaining notes are on the crystal's structure and ground state.", "The magnetic order is undecided, since the lowest states are too close to rank with confidence.", "The electrons with a U may settle in several states, and this is the lowest that a search found in this cell.", "The crystal comes out as a metal with its U, which suits insulators: a U favours moments, and an order of charges or orbitals that would open a gap can be missed."]}, "run_times": {"this_property": ["r²SCAN+U single point with electric field gradients, 2 runs (18 atoms, spin-polarised): 53 s (600 k-points) and 95 s (1,296 k-points) on 16 vCPUs (AMD EPYC).", "r²SCAN+U single point (18 atoms, 600 k-points, spin-polarised): 57 s on 16 vCPUs (AMD EPYC).", "Together these used 55 vCPU-minutes."]}}